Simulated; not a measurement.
{"formula": "K2Ni(SeO4)2·6H2O", "space_group": "P2_1/c", "property": "refractive index and optical absorption", "method": {"name": "r²SCAN+U by independent particles, moved to HSE06's gap, without excitons, local fields, phonons or spin–orbit coupling", "program": "dft", "known_error": "We have no test on magnets, and in our tests on 54 other crystals with direct gaps over 1.2 eV, it missed the refractive index measured below the gap by 3% on average."}, "notes": ["In a magnet one shift for all transitions is crude, and those within an ion's own shell, which colour many such crystals, are missing.", "The onsets share the error of HSE06's gap. In our tests on 44 magnetic insulators of 3d metals, HSE06 missed the measured gap, mostly an edge of absorption, by 0.7 eV on average, and was usually too wide.", "The remaining notes are on the crystal's structure and ground state.", "In our tests on oxides of divalent Mn or Ni, the gap in r²SCAN with a U was mostly too narrow, by up to 1.8 eV.", "r²SCAN+U can choose the wrong magnetic order, or give one to a crystal that really has none."], "caution": "The crystal's structure or ground state is in some doubt; see the notes after the results.", "values": {"refractive_index_at_long_wavelengths": 1.56, "electronic_permittivity": 2.43, "refractive_index_at_589_nm": 1.57, "refractive_index_at_589_nm_by_polarisation": {"nearly perpendicular to the bc plane": 1.57, "along b": 1.57, "at 4° from c": 1.58}, "birefringence_at_long_wavelengths": 0.012, "birefringence_at_589_nm": 0.012, "abbe_number": 61, "onset_of_direct_absorption_at_1_per_μm_eV": 6.57, "onset_above_band_gap_eV": 1.06, "onset_of_direct_absorption_at_10_per_μm_eV": 7.22, "direct_absorption_at_589_nm_per_μm": 0, "efficiency_of_an_ideal_solar_cell_0.5_μm_thick_by_direct_absorption_percent": 0.0}, "measured": ["Measured: size of the birefringence 0.0246 (monoclinic Tutton's salt, single crystal, at 589 nm)."], "structure": {"cell": {"a": 6.252, "b": 12.3, "c": 9.102, "beta": 104.12}, "sites": [["K", "4e", 0.3408, 0.1616, 0.6394], ["Ni", "2a", 0, 0, 0], ["H", "4e", 0.0058, 0.1864, 0.8628], ["H", "4e", 0.0718, 0.5973, 0.7624], ["H", "4e", 0.095, 0.1217, 0.2489], ["H", "4e", 0.3147, 0.082, 0.2103], ["H", "4e", 0.3324, 0.6396, 0.5283], ["H", "4e", 0.3365, 0.5542, 0.401], ["Se", "4e", 0.2761, 0.6329, 0.0859], ["O", "4e", 0.033, 0.675, 0.1055], ["O", "4e", 0.0364, 0.1119, 0.8347], ["O", "4e", 0.1654, 0.1093, 0.1652], ["O", "4e", 0.2499, 0.5667, 0.926], ["O", "4e", 0.2957, 0.5638, 0.4978], ["O", "4e", 0.3928, 0.5517, 0.2267], ["O", "4e", 0.4409, 0.7383, 0.0889]], "relaxed_in": "r²SCAN+U (U = 2.4 eV on Ni)", "starting_structure": "a calculated one from the Materials Project"}, "ground_state": {"method": "r²SCAN+U", "program": "dft", "energy_above_hull_meV_per_atom": 0, "magnetic_order": "ferromagnetic", "kind_of_order_is_decided_in_this_method": false}, "notes_on_the_results": {"notes": ["Every transition is moved up by 1.24 eV, which makes the least direct gap 5.65 eV, as in HSE06. The band gap in HSE06 is 5.52 eV, and without phonons nothing is absorbed between the two.", "The transition across r²SCAN+U's least direct gap, at Γ, is forbidden or nearly so: its Kane energy 2|p|²/m is under 0.01 eV. The first transition at that point whose mean Kane energy is 1 eV or more lies 1.46 eV higher.", "Direct absorption that is under 1 per μm, but can still matter in a thick piece, begins at the least direct gap of 5.65 eV.", "Some polarisation reaches 1 per μm at 6.54 eV, and at 6.73 eV all of them do, a spread of 0.20 eV. The first polarisation lies at 27° from c and the last at 23° from a, 80° apart. In between, the strongest absorption falls back to 1.2 per μm, at 6.64 eV.", "Up to 13 eV, the mean ε₂, smoothed by 0.1 eV, has peaks of 2.0 at 8.4 eV, 2.5 at 10.2 eV and 2.3 at 11.8 eV.", "The remaining notes are on the crystal's structure and ground state.", "The magnetic order is undecided, since the lowest states are too close to rank with confidence."]}, "run_times": {"this_property": ["HSE06 single point with band energies (62 atoms, 12 k-points, bands at 6 k-points, spin-polarised): 79 s on 32 vCPUs (AMD EPYC).", "r²SCAN+U single point with independent-particle optics (62 atoms, 63 k-points, 334 bands, k·p interpolation between the k-points, spin-polarised): 3.2 min on 16 vCPUs (AMD EPYC).", "r²SCAN+U single point with independent-particle optics (62 atoms, 63 k-points, 1 k-point for the optics, 107 empty bands, spin-polarised): 2.6 min on 16 vCPUs (AMD EPYC).", "Together these used 2.3 vCPU-hours."]}}